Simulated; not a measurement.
{"formula": "Au2GaSn", "space_group": "Pmmn", "property": "orbital make-up of the electronic states", "method": {"name": "r²SCAN, with Löwdin's projections of the states", "program": "our DFT code", "known_error": "In our tests on 61 crystals, our DFT code and VASP agreed within 0.05 eV on a centre and 1 point on a share nine times in ten, but another choice of orbitals often changes a share by 10 to 60% of itself, and typically moves a centre by 0.1 eV, or by 0.3 for an early metal's d and 0.7 for a metal's p."}, "notes": ["Our DFT code projects the states on free atoms' orbitals, made orthogonal by Löwdin's method, and our own script averages over energy, so counts and shares are approximate.", "A shell's centre is the mean energy of the middle 80% of its filled states, over all its element's atoms, and its marks are the means around their 10% and 90% points. Its count includes its share of the bonds, so a formally empty shell has one too.", "Energies are from the Fermi level, and states are counted down to −12 eV, or −17 for Ga 4s, Ga 4p, Sn 5s and Sn 5p. A shell may have gaps between its marks, so its centre is a mean and needn't be a level. Weight in a distant band can pull a mark far out, and the centre too.", "Densities of states are of both spins, and are converged to about 5%, except beside narrow peaks and in dips. Those at the Fermi level are averaged over about 0.1 eV, so beside a steep edge they take in its tail.", "The rest of the states lies in shells that aren't named, such as most elements' outer s, or in no orbital, as between the atoms. Most metals' empty p shells aren't projected on, so their neighbours' counts and shares take in part of that weight.", "These states are calculated without spin–orbit coupling, which would split Au 5d and Sn 5p."], "values": {"filled_shells": {"Au 5d": {"electrons_per_atom": 9.6, "centre_eV": -5.24, "lower_mark_eV": -6.8, "upper_mark_eV": -3.8}, "Ga 4s": {"electrons_per_atom": 1.4, "centre_eV": -6.34, "lower_mark_eV": -9.0, "upper_mark_eV": -1.4}, "Ga 4p": {"electrons_per_atom": 2.1, "centre_eV": -3.71, "lower_mark_eV": -7.7, "upper_mark_eV": -0.6}, "Sn 5s": {"electrons_per_atom": 1.7, "centre_eV": -7.11, "lower_mark_eV": -9.9, "upper_mark_eV": -1.7}, "Sn 5p": {"electrons_per_atom": 2.6, "centre_eV": -3.51, "lower_mark_eV": -7.3, "upper_mark_eV": -0.6}}, "states_at_the_fermi_level_per_eV_per_atom": 0.29, "mean_states_per_eV_per_atom_in_ranges_from_the_fermi_level": {"−1.5 to 0 eV": 0.4, "−0.3 to 0 eV": 0.3, "0 to 0.3 eV": 0.3, "0 to 1.5 eV": 0.35}, "shares_at_the_fermi_level_percent": {"Sn 5p": 34, "Ga 4p": 26, "Au 5d": 13, "Ga 4s": 9, "Sn 5s": 7, "the rest": 11}, "states_at_the_fermi_level_per_eV_per_atom_of_its_element": {"Au 5d": 0.077, "Ga 4s": 0.11, "Ga 4p": 0.3, "Sn 5s": 0.083, "Sn 5p": 0.4}}, "structure": {"origin_choice": 2, "cell": {"a": 4.12, "b": 5.641, "c": 7.146}, "sites": [["Au", "4e", 0.25, 0.5038, 0.2289], ["Ga", "2a", 0.25, 0.25, 0.9169], ["Sn", "2b", 0.25, 0.75, 0.5845]], "relaxed_in": "r²SCAN", "starting_structure": "a calculated one from the Alexandria database"}, "ground_state": {"method": "r²SCAN", "program": "our DFT code", "energy_above_hull_meV_per_atom": 23, "magnetic_order": "none"}, "notes_on_the_results": {"notes": ["Within 1.5 eV of the Fermi level the density of states, per eV and atom and averaged over about 0.1 eV, is highest (0.49) at −0.85 eV. Within 1.5 eV of the Fermi level it is lowest (0.29) at −0.05 eV."]}, "run_times": {"this_property": ["Our DFT code, r²SCAN single point with density of states (8 atoms, 315 k-points, 1,728-point k-mesh for the density of states): 27 s on 16 vCPUs (AMD EPYC)."]}}